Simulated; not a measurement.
{"formula": "Zr3GeN2", "space_group": "P6_3/mmc", "property": "optical response and colour of a metal", "method": {"name": "r²SCAN", "program": "dft", "known_error": "In our tests on 21 metals, its reflectance near 633 nm missed the measured one by 4 percentage points in the median, but by 19 to 28 in copper, TiN and AuAl₂, and in an earlier test by 38 in VN."}, "notes": ["The spectrum is that of independent particles, without local fields or spin–orbit coupling. The free electrons' damping isn't calculated, but taken as 0.1 eV. The transitions between bands are smeared by 0.1 eV, and their lifetimes, which would smooth peaks and dips, are left out.", "A reflectance is a flat surface's at normal incidence, and the colour is that of its mirror reflection in daylight. They and ε are means over polarisations. The film is free-standing and has that mean ε, and the sunlight is AM1.5G. The sphere is far smaller than the wavelength, and a value for a range is a mean over photon energy.", "The lowest plasmon is taken as the first energy at which ε₁ rises through zero with an ε₂ under 2, or under 5 if that zero is sharp. The strongest peak of energy loss can lie far higher. Over 8 eV ε₁ often grazes zero, so the plasmon can be many eV wide, and another zero could have counted. Its energy hasn't been tested against measurement."], "structure": {"cell": {"a": 3.233, "c": 19.228}, "sites": [["Zr", "2a", 0, 0, 0], ["Zr", "4f", "1/3", "2/3", 0.1373], ["Ge", "2b", 0, 0, 0.25], ["N", "4f", "1/3", "2/3", 0.5678]], "relaxed_in": "r²SCAN", "starting_structure": "a calculated one from the Open Quantum Materials Database"}, "values": {"unscreened_plasma_energy_of_free_electrons_eV": 4.14, "least_unscreened_plasma_energy_over_polarisations_eV": 3.95, "polarisation_of_plasmon_and_onset": "none, as they are those of the mean ε", "lowest_plasmon_eV": 15.39, "interband_onset_eV": null, "reflectance_percent": {"450 nm": 60, "550 nm": 67, "633 nm": 69, "650 nm": 70}, "permittivity_at_633_nm": {"ε1": -15, "ε2": 24}, "interband_ε2": {"0.5 eV": 61, "0.75 eV": 48, "1 eV": 41, "1.25 eV": 41, "1.5 eV": 43, "2 eV": 22, "3 eV": 8.8, "5 eV": 5.1}, "plasmonic_quality_−ε1/ε2_at_633_nm": 0.65, "colour_CIELAB": {"L*": 86, "a*": -1, "b*": 6, "C*": 6}, "sunlight_absorbed_by_an_opaque_piece_percent": 34, "daylight_through_a_10_nm_film_percent": 21, "width_of_hyperbolic_range_eV": 0.0, "absorption_of_a_small_sphere_in_water_um2_per_um3": {"400 to 700 nm": 18, "700 to 1350 nm": 3.4}, "mean_interband_ε2_from_800_to_2500_nm": 45}, "ground_state": {"method": "r²SCAN", "program": "dft", "energy_above_hull_meV_per_atom": 102, "magnetic_order": "none"}, "notes_on_the_results": {"notes": ["The free electrons' plasma energy is 4.14 eV (4.2 across c and 4.0 along c). The mean ε₁ first rises through zero at 0.91 eV, but with an ε₂ of 44 that is too damped to count as a plasmon. The lowest zero that is sharp, or has little loss, is the plasmon at 15.39 eV. By axis, the lowest plasmons are: none under 8 eV (a zero at 0.82 eV is too damped) across c and 3.64 eV along c.", "Up to 8 eV, the mean ε₂ of the transitions between bands has local peaks of 8.4 at 6.2 eV and 8.8 at 7.2 eV. It is already over 1 at 0.3 eV, the lowest energy that is looked at, so no onset is given. A clear window, in which it stays under 1 just above the plasmon, is looked for only where the plasmon lies under 5 eV.", "At 633 nm, by axis, ε is −21 + 26i across c and −4.9 + 20i along c. Depending on the polarisation, it reflects 75% across c and 59% along c, a contrast of 16 points.", "Between 0.5 and 5 eV, a small sphere of it in water absorbs with its most prominent peak at 4.52 eV, where its cross-section for each volume is 63 μm² per μm³ and ε is −0.99 + 4.8i for the polarisation that absorbs most. The sphere's plasmon needs ε₁ near −3.5 and a small ε₂.", "From 3.65 eV to 4.70 eV, ε₁ is negative for one polarisation and positive for another, and that is the widest of several such stretches. But to count as hyperbolic it has to be larger in size than ε₂ in both, and no such range is 0.05 eV wide. Within that stretch it comes nearest at 3.79 eV, where ε is −2.7 + 6.6i across c and 1.6 + 3.8i along c."]}, "run_times": {"this_property": ["r²SCAN single point with independent-particle optics (12 atoms, 507 k-points, 84 empty bands): 54 min on 4 vCPUs (AMD EPYC)."]}}